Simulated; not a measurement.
{"formula": "NaReO4", "space_group": "I4_1/a", "property": "Seebeck coefficient against doping and temperature", "of": {"carriers": "holes"}, "method": {"name": "Boltzmann equation at a constant relaxation time, on HSE06's bands with spin–orbit coupling, as our own script fitted them to its levels and r²SCAN's", "program": "The DFT code and BoltzTraP2 26.3.1", "known_error": "In our only tests with gaps over 1 eV in r²SCAN, on three oxides and TiCoSb, whose gaps reach 2.2 eV, it fell short of all 14 measured coefficients, typically by a third."}, "notes": ["BoltzTraP2 interpolated the bands from 46 k-points that symmetry leaves distinct, and misses further points near the edges by about 2 meV.", "Each mass is that of one parabolic band with as many holes and the same conductivity or Seebeck coefficient.", "The values without an axis are for grains of all orientations side by side.", "While one sign of carrier conducts, the coefficient depends on how the relaxation time changes with energy, and not on its length. The second set of values has scattering in proportion to the density of states, which in doped crystals missed measurements by more, nearly always falling short, and sometimes had the wrong sign.", "Doping only moves the Fermi level in the static crystal's bands, which is crude at 10²¹ per cm³. Phonon drag and polarons are left out, and whether the crystal can be so doped or so heated isn't calculated.", "The remaining notes are on the crystal's structure and ground state.", "The gap in r²SCAN is typically 20 to 30% too narrow, by our tests."], "caution": "Some of these results are doubtful; see the notes after them.", "values": {"net_doping_per_cm3": [1e+18, 1e+19, 1e+20, 1e+21], "seebeck_coefficient_microvolt_per_K": {"300 K": [689, 492, 304, 161], "600 K": [831, 633, 436, 249], "900 K": [887, 688, 490, 296]}, "seebeck_coefficient_with_scattering_by_density_of_states_microvolt_per_K": {"300 K": [574, 377, 186, 47], "600 K": [716, 517, 322, 147], "900 K": [800, 602, 405, 218]}, "seebeck_coefficient_by_axis_microvolt_per_K": {"a": {"300 K": [698, 501, 313, 171], "600 K": [838, 639, 442, 254], "900 K": [885, 686, 488, 292]}, "c": {"300 K": [664, 467, 276, 123], "600 K": [804, 606, 409, 228], "900 K": [895, 697, 499, 310]}}, "conductivity_over_relaxation_time_1e18_per_ohm_m_s": {"300 K": [0.0062, 0.062, 0.6, 4.9], "600 K": [0.0041, 0.041, 0.41, 3.8], "900 K": [0.0033, 0.033, 0.33, 3.2]}, "conductivity_over_relaxation_time_by_axis_1e18_per_ohm_m_s": {"a": {"300 K": [0.0069, 0.069, 0.67, 5.7], "600 K": [0.0049, 0.049, 0.49, 4.6], "900 K": [0.004, 0.04, 0.4, 3.9]}, "c": {"300 K": [0.0049, 0.048, 0.46, 3.2], "600 K": [0.0025, 0.025, 0.24, 2.1], "900 K": [0.0019, 0.019, 0.19, 1.8]}}, "fermi_level_below_the_valence_band_top_eV": {"300 K": [-0.14, -0.08, -0.01, 0.06], "600 K": [-0.36, -0.24, -0.12, 0.01], "900 K": [-0.6, -0.43, -0.25, -0.06]}, "conductivity_mass_in_electron_masses": {"300 K": [4.5, 4.5, 4.7, 5.8], "600 K": [6.8, 6.8, 6.9, 7.4], "900 K": [8.5, 8.5, 8.5, 8.8]}, "seebeck_mass_in_electron_masses": {"300 K": [4.6, 4.6, 4.9, 6.8], "600 K": [6.8, 6.8, 6.9, 7.2], "900 K": [7.0, 7.0, 7.0, 7.1]}, "highest_power_factor_over_relaxation_time_1e10_W_per_m_K2_s": {"300 K": 13, "600 K": 24, "900 K": 28}, "doping_at_that_power_factor_per_cm3": {"300 K": 1e+21, "600 K": 1e+21, "900 K": 1e+21}, "seebeck_coefficient_at_that_power_factor_microvolt_per_K": {"300 K": 161, "600 K": 249, "900 K": 296}, "gap_of_these_bands_eV": 5.09}, "structure": {"origin_choice": 2, "cell": {"a": 5.345, "c": 11.575}, "sites": [["Na", "4a", 0, 0.25, 0.125], ["Re", "4b", 0, 0.25, 0.625], ["O", "16f", 0.1351, 0.0188, 0.7094]], "relaxed_in": "r²SCAN", "starting_structure": "a calculated one from the Materials Project"}, "ground_state": {"method": "r²SCAN", "program": "dft", "energy_above_hull_meV_per_atom": 0, "magnetic_order": "none"}, "notes_on_the_results": {"notes": ["The bands are r²SCAN's, corrected by a fit to HSE06's own levels at 40 k-points. Near the edges the fit misses a point that is left out of it by about 3 meV, on average.", "The bands have a gap of 5.09 eV, against a gap of 4.01 eV in r²SCAN with spin–orbit coupling.", "Within 0.3 eV of their top, the valence bands have maxima at Γ (one valley), at Γ (one valley, 0.08 eV lower), at a point near k = (0, 0, 0.5) (2 valleys, 0.18 eV lower) and at the zone-boundary point k = (0, 0, 1) (one valley, 0.22 eV lower). Here k is in the reciprocal axes of the conventional cell. Valleys with a barrier of under 15 meV between them count as one.", "The highest power factor is sought among the dopings of 10¹⁷ to 10²¹ per cm³ that give the coefficient the carriers' own sign, and leave the Fermi level within 0.5 eV of the gap. At 300, 600 and 900 K it is still rising at one of those limits."]}, "run_times": {"this_property": ["r²SCAN+SOC single point with band energies, 3 runs (12 atoms, 75 k-points): from 5 s (bands at 6 k-points) to 11 s (bands at 31 k-points) on 16 vCPUs (AMD EPYC), summing to 24 s.", "Gaussian-process model of a hybrid's correction to the bands, 3 runs: 1 s each on 4 vCPUs (AMD EPYC), summing to 3 s.", "HSE06+SOC single point with band energies, 2 runs (12 atoms, 3×3×3 k-mesh, light settings): 56 s (bands at 19 k-points) and 71 s (bands at 15 k-points) on 16 vCPUs (AMD EPYC).", "BoltzTraP2, band interpolation and Boltzmann transport (12 atoms, 13 bands, 46 irreducible k-points): 6 s on 4 vCPUs (AMD EPYC).", "BoltzTraP2, band interpolation and search for valleys (12 atoms, 13 bands, 46 irreducible k-points): 2 s on 4 vCPUs (AMD EPYC).", "Together these used 41 vCPU-minutes."]}}